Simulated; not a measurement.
{"formula": "Cs2SnBr4Cl2", "space_group": "C2/m", "property": "band gap", "method": {"name": "HSE06, without phonons or spin–orbit coupling, but for the values that name the coupling", "program": "dft", "known_error": "In our tests on 31 oxides and halides of Zn, Cd, Ga, In, Ge, Sn or Sb, HSE06's gap was nearly always narrower than the measured one, by 0.55 eV on average."}, "notes": ["The change that spin–orbit coupling makes to the gap is from HSE06 made self-consistent with it.", "Coordinates of k are in the reciprocal axes of the conventional cell."], "structure": {"cell": {"a": 12.848, "b": 7.478, "c": 6.229, "beta": 89.28}, "sites": [["Cs", "4i", 0.3309, 0, 0.2573], ["Sn", "2a", 0, 0, 0], ["Br", "8j", 0.0838, 0.2497, 0.2353], ["Cl", "4i", 0.1591, 0, 0.7744]], "relaxed_in": "r²SCAN+rVV10", "starting_structure": "a calculated one from the Alexandria database"}, "values": {"band_gap_eV": 2.77, "gap_type": "indirect, but nearly direct", "valence_top_at": "zone-boundary point k = (1, 0, 0)", "conduction_bottom_at": "Γ", "least_direct_gap_eV": 2.78, "least_direct_gap_at": "Γ", "band_gap_with_spin_orbit_eV": 2.74, "gap_type_with_spin_orbit": "direct, or nearly so", "least_direct_gap_with_spin_orbit_eV": 2.74}, "ground_state": {"method": "r²SCAN+rVV10", "program": "dft", "energy_above_hull_meV_per_atom": 35, "band_gap_eV": 2.07, "band_gap_with_spin_orbit_eV": 2.04, "magnetic_order": "none"}, "run_times": {"this_property": ["HSE06 single point with band energies, 2 runs (9 atoms): 10 s (36 k-points, bands at 5 k-points) and 17 s (18 k-points, bands at 2 k-points) on 16 vCPUs.", "HSE06+SOC single point with band energies (9 atoms, 18 k-points, bands at 2 k-points): 65 s on 16 vCPUs (Intel Xeon).", "Together these used 25 vCPU-minutes."]}}